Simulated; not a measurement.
{"formula": "MgPdIn", "space_group": "Pnma", "property": "relaxed structure and formation energy", "method": {"name": "r²SCAN", "program": "dft", "known_error": "On alloys and other crystals with few anions or none in our tests, it missed measured formation enthalpies by 0.05 eV per atom and volumes by 1.5% on average. Its competing phases and elements may have used any of our builds. Put on one zero, their energies agreed within 0.13 meV per atom in nine of ten, but about one magnetic run in fifty ended in another state."}, "notes": ["A learned potential took the relaxation's first steps, and DFT finished it. No distortion of lower symmetry was looked for, except any that an order of spins or orbitals brings, so the crystal may be unstable against one.", "The hull is built from a list of measured and predicted phases of these elements, in the same method. Most of those were relaxed by a learned potential and then loosely by DFT, which in a few left the potential's cell as it was.", "In our tests the cohesive energies of 22 transition metals missed by 0.4 eV per atom on average, and a compound carries its elements' errors in proportion.", "The states at the Fermi level are averaged over about 0.1 eV.", "The formation energy is relative to hcp Mg, fcc Pd (ferromagnetic in r²SCAN, unlike the real metal; the moments lower that metal by about 10 meV per Pd atom) and tetragonal In.", "Our list of phases has no other structure of this formula, so none was compared."], "structure": {"cell": {"a": 5.808, "b": 4.354, "c": 8.824}, "sites": [["Mg", "4c", 0.0456, 0.25, 0.203], ["Pd", "4c", 0.2335, 0.25, 0.8526], ["In", "4c", 0.1896, 0.25, 0.5464]], "relaxed_in": "r²SCAN", "before_relaxation": {"source": "a guess, made by putting other elements into another crystal's structure, and relaxing or resizing it with learned potentials", "space_group": "Pnma", "cell": {"a": 6.169, "b": 4.255, "c": 8.68}, "sites": [["Mg", "4c", 0.0432, 0.25, 0.1885], ["Pd", "4c", 0.2447, 0.25, 0.8541], ["In", "4c", 0.1735, 0.25, 0.5486]]}}, "values": {"formation_energy_eV_per_atom": -0.533, "energy_above_hull_meV_per_atom": 14, "cohesive_energy_eV_per_atom": 3.27, "band_gap_eV": 0.0, "states_at_fermi_level_per_eV_per_atom": 0.33, "unenhanced_sommerfeld_coefficient_mJ_per_K2_per_mol_of_atoms": 0.78, "density_g_per_cm3": 7.31, "volume_Å3_per_atom": 18.6, "magnetic_order": "none", "dimensions_of_bonding": 3, "is_polar": false, "nearest_neighbours_Å": {"Pd–In": 2.71, "Mg–Pd": 2.76}, "neighbours": {"Mg": "5 Pd (2 at 2.76, 2 at 2.85 and 1 at 3.28 Å), 6 In at 3.00 to 3.39 Å and 2 Mg at 3.02 Å", "Pd": "5 In (1 at 2.71, 3 at 2.80 and 1 at 3.28 Å) and 5 Mg (2 at 2.76, 2 at 2.85 and 1 at 3.28 Å)", "In": "5 Pd (1 at 2.71, 3 at 2.80 and 1 at 3.28 Å), 6 Mg at 3.00 to 3.39 Å and 2 In at 3.20 Å"}, "shortest_distances_of_other_pairs_Å": {"Pd–Pd": 3.42}, "lowest_mixture_of_other_formulas": [{"formula": "MgPd2In2", "space_group": "P-3m1", "share_of_atoms": 0.556, "formation_energy_eV_per_atom": -0.617, "structure_is_from": "Alexandria"}, {"formula": "Mg2PdIn", "space_group": "P4/mmm", "share_of_atoms": 0.444, "formation_energy_eV_per_atom": -0.461, "structure_is_from": "Alexandria"}], "energy_above_that_mixture_meV_per_atom": 14}, "notes_on_the_results": {"notes": ["No lower state came from starting with parallel spins."]}, "run_times": {"relaxation_and_ground_state": ["The learned potential PET-MAD, first guess at the structure, which DFT may not use (12 atoms): 10 s on 4 vCPUs (Intel Xeon).", "r²SCAN single point, 5 runs (12 atoms): from 13 s (144 k-points, light settings) to 35 s (384 k-points) on 4 vCPUs (Intel Xeon), summing to 1.9 min.", "r²SCAN relaxation, 2 runs (12 atoms): 24 s (180 k-points, 9 steps) and 32 s (384 k-points, 6 steps) on 16 vCPUs (Intel Xeon).", "r²SCAN single point with band energies (12 atoms, 210 k-points, bands at 192 k-points): 10 s on 16 vCPUs (Intel Xeon).", "Together these used 26 vCPU-minutes."]}}